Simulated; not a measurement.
{"formula": "Hf2FePt9", "space_group": "P4/mmm", "property": "electric field gradients and quadrupole couplings", "method": {"name": "r²SCAN", "program": "dft", "known_error": "These runs use the DFT code's usual PAW data, as the ground state did."}, "notes": ["The gradients are for atoms at rest. Vzz is the tensor's principal value of largest size. A coupling is the size of eQVzz/h, for the isotope's tabulated quadrupole moment Q (Stone, IAEA, INDC(NDS)-0833, 2021). A site's number counts its element's sites in the structure's order.", "Spin–orbit coupling is left out, which can move the gradients at and beside Hf and Pt. In our tests it moved some heavy elements' by next to nothing, and Bi's in Bi₂Se₃ by over half.", "The remaining notes are on the crystal's structure and ground state.", "r²SCAN can give a metal moments that are too large, or that the real one lacks, and can choose the wrong order."], "caution": "Some of these results are doubtful; see the notes after them.", "structure": {"cell": {"a": 3.972, "c": 11.88}, "sites": [["Hf", "2g", 0, 0, 0.3279], ["Fe", "1a", 0, 0, 0], ["Pt", "1c", 0.5, 0.5, 0], ["Pt", "2e", 0, 0.5, 0.5], ["Pt", "2h", 0.5, 0.5, 0.3313], ["Pt", "4i", 0, 0.5, 0.1618]], "relaxed_in": "r²SCAN", "starting_structure": "a calculated one from the Alexandria database"}, "values": {"sites": {"Hf": {"Vzz_1e21_V_per_m2": -0.56, "asymmetry": 0.1, "isotope": "177Hf", "quadrupole_coupling_size_MHz": 45.4, "highest_NQR_line_MHz": 9.72}, "Fe": {"Vzz_1e21_V_per_m2": 0.81, "asymmetry": 1.0}, "Pt1": {"Vzz_1e21_V_per_m2": -5.32, "asymmetry": 0.22, "Vzz_axis": "along c"}, "Pt2": {"Vzz_1e21_V_per_m2": -8.0, "asymmetry": 0.1, "Vzz_axis": "at right angles to c"}, "Pt3": {"Vzz_1e21_V_per_m2": -9.31, "asymmetry": 0.01, "Vzz_axis": "along c"}, "Pt4": {"Vzz_1e21_V_per_m2": -6.97, "asymmetry": 0.14, "Vzz_axis": "at right angles to c"}}}, "ground_state": {"method": "r²SCAN", "program": "dft", "energy_above_hull_meV_per_atom": 0, "magnetic_order": "antiferromagnetic"}, "notes_on_the_results": {"notes": ["By Löwdin's projections in the DFT code, Pt2's d orbitals hold 8.97 electrons, and dxy + dx²−y² − (dxz + dyz)/2 − dz² is 0.00, with z along the axis of Vzz; Pt3's d orbitals hold 8.96 electrons, and dxy + dx²−y² − (dxz + dyz)/2 − dz² is 0.00, with z along the axis of Vzz; Pt4's d orbitals hold 9.00 electrons, and dxy + dx²−y² − (dxz + dyz)/2 − dz² is +0.03, with z along the axis of Vzz. These counts move charge from anions to cations, so they compare only between sites with like neighbours, and to about 0.03 electron. A positive imbalance makes Vzz more positive, but uneven p orbitals, which aren't counted, often outweigh it.", "The gradient at Pt1, Pt2, Pt3 and Pt4 is what is left of large parts that cancel.", "At Hf and Fe, a coarser mesh of k-points may change the gradient by up to a quarter, or by 0.04 × 10²¹ V/m² where it is small.", "We haven't compared a gradient at Pt1, Pt2, Pt3 and Pt4 with measurement, so the known error doesn't cover it.", "The gradients are those of the magnetic state, whose order, uneven filling of the orbitals or slight distortion can give a site a gradient or an asymmetry that the structure's symmetry forbids. Where it makes a site's atoms differ, the largest is given. Vzz runs from −6.97 to −6.52 at Pt4. An NQR line leaves out the hyperfine field of that order, which would split it.", "Where the asymmetry is near 1, Vzz's sign and axis say little."]}, "run_times": {"this_property": ["r²SCAN single point with electric field gradients (24 atoms, 528 k-points, spin-polarised): 9.5 min on 16 vCPUs (Intel Xeon).", "r²SCAN single point with electric field gradients on a coarser k-mesh as a check (24 atoms, 280 k-points, spin-polarised): 2.4 min on 16 vCPUs (Intel Xeon).", "r²SCAN single point (24 atoms, 280 k-points, spin-polarised): 86 s on 16 vCPUs (AMD EPYC).", "Together these used 3.6 vCPU-hours."]}}